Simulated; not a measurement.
{"formula": "SiO2", "space_group": "C2/m", "property": "phonon spectrum", "method": {"name": "harmonic phonons by finite displacements in r²SCAN", "program": "Our DFT code for the forces and phonopy 4.13 for the interpolation, with our own scripts for the force constants and sums", "known_error": "In our tests of r²SCAN, 11 of 136 crystals with a measured structure had an imaginary mode, and in 7 crystals whose lowest mode was at 20i to 73i cm⁻¹, VASP's lay within 9 cm⁻¹ of it."}, "notes": ["The force constants are from frozen waves at 6 distinct wavevectors, on a superlattice that is at least 17 Å across.", "The LO–TO splitting is from Born charges and ε∞ found by perturbation theory in our DFT code with r²SCAN.", "The optical frequencies at Γ are without the shift of the longitudinal modes.", "The zone's boundary is listed only where a wave doubles the cell.", "The dispersion's lines are in the reciprocal axes of the conventional cell, and run from Γ up to the wave that doubles the primitive cell. A point with * is interpolated, which is least sure for the lowest branches, and can make a real mode imaginary. At ζ = 0 the longitudinal modes have their shift for that direction. A mode with * that lies below the lowest calculated one may be the interpolation's own error. Only the lowest and the highest modes are listed, and … stands for the rest.", "A negative frequency is an imaginary one.", "Wavevectors q are in the reciprocal axes of the conventional cell. After ≡ comes the shortest equivalent one.", "The remaining notes are on the crystal's structure and ground state.", "A real form can lie above another if it is made at high pressure or temperature. DFT can also misrank two forms, as r²SCAN puts rutile above anatase, and hcp Co above bcc.", "The gap in r²SCAN is typically 20 to 30% too narrow, by our tests."], "caution": "Some of these results are doubtful; see the notes after them.", "values": {"has_imaginary_modes": true, "most_imaginary_frequency_cm-1": -32, "most_imaginary_at": "q = (1/2, 1/2, 1/2)", "highest_frequency_cm-1": 1262, "optical_frequencies_at_gamma_cm-1": [-31, 10, 28, 46, 49, 66, 83, 107, 117, 119, 139, 167, 167, 174, 176, 200, 209, 213, 217, 235, 235, 235, 247, 258, 258, 276, 289, 299, 300, 303, 305, 322, 333, 335, 340, 343, 350, 360, 362, 370, 374, 391, 395, 401, 403, 407, 421, 422, 428, 429, 430, 430, 432, 437, 457, 462, 465, 485, 556, 556, 571, 573, 577, 594, 640, 670, 696, 730, 760, 777, 782, 788, 790, 791, 791, 797, 804, 806, 807, 815, 820, 1075, 1078, 1079, 1081, 1083, 1095, 1096, 1096, 1099, 1101, 1107, 1114, 1137, 1158, 1190, 1195, 1198, 1198, 1211, 1214, 1233, 1239, 1245, 1260], "highest_longitudinal_frequency_at_gamma_cm-1": 1261, "frequencies_at_zone_boundary_cm-1": {"q = (1/2, 1/2, 1/2)": [-32, 35, 42, 62, 63, 64, 75, 81, 88, 97, 116, 119, 135, 146, 148, 161, 166, 173, 190, 195, 200, 212, 215, 227, 229, 238, 243, 265, 288, 292, 295, 301, 301, 308, 321, 339, 341, 350, 350, 360, 365, 366, 370, 380, 388, 393, 393, 400, 402, 412, 419, 427, 428, 431, 435, 439, 440, 455, 460, 463, 511, 537, 537, 570, 587, 606, 624, 660, 673, 694, 715, 751, 779, 782, 787, 788, 793, 796, 798, 801, 803, 806, 811, 816, 1075, 1078, 1079, 1081, 1083, 1095, 1097, 1097, 1100, 1102, 1123, 1123, 1164, 1187, 1192, 1198, 1208, 1210, 1211, 1218, 1240, 1241, 1255, 1257], "q = (1/2, 1/2, 0)": [-32, 32, 45, 47, 62, 64, 71, 81, 97, 100, 121, 125, 136, 140, 153, 156, 171, 182, 183, 191, 198, 200, 222, 228, 232, 244, 252, 267, 282, 287, 294, 298, 302, 302, 325, 328, 332, 343, 348, 360, 362, 370, 372, 377, 388, 390, 406, 408, 412, 413, 422, 428, 428, 429, 431, 432, 451, 459, 461, 465, 499, 539, 561, 565, 594, 599, 612, 658, 660, 669, 725, 769, 779, 780, 783, 784, 791, 799, 799, 802, 806, 811, 813, 818, 1075, 1078, 1079, 1081, 1083, 1095, 1097, 1098, 1103, 1104, 1122, 1123, 1161, 1185, 1194, 1196, 1205, 1210, 1213, 1219, 1237, 1242, 1253, 1261], "q = (1, 0, 0) ≡ (0, 1, 0)": [-32, 17, 48, 52, 59, 66, 68, 79, 84, 93, 99, 105, 127, 142, 151, 163, 165, 176, 179, 182, 202, 215, 217, 233, 239, 256, 257, 271, 295, 297, 298, 300, 303, 310, 317, 326, 340, 345, 351, 356, 364, 367, 368, 377, 380, 382, 394, 399, 411, 414, 425, 425, 429, 429, 435, 439, 448, 454, 463, 471, 502, 527, 569, 573, 588, 606, 616, 637, 652, 688, 737, 742, 780, 782, 786, 788, 791, 795, 797, 798, 800, 811, 818, 839, 1075, 1078, 1079, 1081, 1083, 1094, 1096, 1099, 1102, 1104, 1113, 1138, 1169, 1181, 1186, 1194, 1205, 1210, 1216, 1230, 1230, 1242, 1244, 1261], "q = (0, 0, 1/2)": [-32, -6, 23, 41, 46, 65, 80, 85, 91, 100, 104, 109, 112, 132, 150, 155, 170, 183, 186, 202, 209, 223, 229, 230, 236, 237, 251, 259, 284, 288, 296, 300, 303, 311, 313, 321, 346, 350, 353, 357, 357, 372, 373, 380, 382, 388, 392, 405, 406, 419, 422, 423, 427, 429, 436, 446, 450, 461, 464, 468, 514, 526, 559, 568, 581, 588, 599, 656, 672, 698, 735, 755, 781, 782, 788, 789, 790, 791, 795, 803, 804, 810, 810, 813, 1075, 1078, 1079, 1081, 1083, 1095, 1096, 1097, 1097, 1107, 1113, 1137, 1157, 1191, 1196, 1200, 1209, 1210, 1213, 1214, 1242, 1242, 1245, 1260], "q = (1, 0, 1/2) ≡ (0, 1, 1/2)": [-32, -13, -6, 35, 56, 61, 73, 84, 86, 91, 97, 116, 122, 126, 146, 172, 173, 176, 182, 186, 204, 217, 224, 228, 238, 251, 257, 267, 297, 298, 301, 303, 309, 309, 311, 337, 343, 346, 347, 351, 359, 364, 372, 379, 387, 396, 400, 407, 410, 410, 414, 417, 427, 428, 429, 433, 445, 458, 461, 464, 481, 516, 576, 577, 586, 607, 642, 650, 658, 686, 726, 743, 782, 782, 783, 788, 790, 795, 797, 800, 803, 803, 818, 830, 1075, 1078, 1079, 1081, 1083, 1096, 1097, 1099, 1101, 1106, 1109, 1138, 1169, 1186, 1188, 1194, 1205, 1206, 1208, 1228, 1229, 1245, 1251, 1260]}, "dispersion_cm-1": {"(ζ, 0, 0)": {"ζ = 0": [-31, 0, 0, 0, 10, 28, 45, 49, 66, 83, 107, 117, 119, 139, 167, 167, 174, "…", 1233, 1234, 1245, 1251, 1260], "ζ = 1/2*": [-33, 36, 53, 54, 58, 61, 73, 78, 98, 100, 105, 110, 132, 143, 158, "…", 1219, 1239, 1240, 1252, 1261], "ζ = 1": [-32, 17, 48, 52, 59, 65, 68, 79, 84, 93, 99, 105, 127, 142, 151, "…", 1230, 1230, 1243, 1244, 1261]}, "(0, ζ, 0)": {"ζ = 0": [-31, 0, 0, 0, 10, 28, 45, 49, 66, 83, 107, 117, 119, 139, 167, 167, 174, "…", 1231, 1233, 1239, 1245, 1261], "ζ = 1/2*": [-32, -7, 37, 51, 52, 56, 60, 66, 68, 88, 106, 113, 113, 138, 150, "…", 1230, 1233, 1241, 1245, 1261], "ζ = 1": [-32, 17, 48, 52, 59, 65, 68, 79, 84, 93, 99, 105, 127, 142, 151, "…", 1230, 1230, 1243, 1244, 1261]}, "(0, 0, ζ)": {"ζ = 0": [-31, 0, 0, 0, 10, 28, 45, 49, 66, 83, 107, 117, 119, 139, 167, 168, 174, "…", 1233, 1236, 1242, 1245, 1260], "ζ = 5/24*": [-32, 6, 19, 37, 37, 43, 57, 58, 75, 91, 105, 108, 112, 148, 160, "…", 1227, 1239, 1242, 1245, 1260], "ζ = 1/4*": [-32, 5, 20, 40, 41, 46, 63, 65, 77, 96, 102, 109, 111, 149, 154, "…", 1225, 1240, 1242, 1245, 1260], "ζ = 1/2": [-32, -6, 23, 41, 46, 65, 80, 85, 91, 100, 104, 109, 112, 132, 150, "…", 1214, 1242, 1242, 1245, 1260]}}, "density_of_states": {"bin_width_cm-1": 100, "percent_of_modes": [8, 9, 10, 14, 12, 5, 4, 9, 4, 0, 8, 7, 7], "percent_imaginary": 1.0}, "mean_frequency_cm-1": null, "zero_point_energy_meV_per_atom": null, "vibrational_entropy_J_per_K_mol_atoms": null, "isochoric_heat_capacity_J_per_K_mol_atoms": null}, "measured": ["Measured on SiO2 (rutile (stishovite), P42/mnm): highest zone-centre phonon 967 cm⁻¹ (Raman scattering).", "Measured on SiO2 (P42/mnm): highest zone-centre phonon 966.2 cm⁻¹ (Raman)."], "structure": {"cell": {"a": 10.447, "b": 15.105, "c": 8.938, "beta": 105.59}, "sites": [["Si", "8j", 0.0976, 0.1023, 0.3108], ["Si", "8j", 0.148, 0.2557, 0.1051], ["Si", "8j", 0.1958, 0.1025, 0.6702], ["O", "4e", 0.25, 0.25, 0], ["O", "4g", 0, 0.2745, 0], ["O", "4i", 0.1197, 0, 0.2728], ["O", "4i", 0.2373, 0, 0.7037], ["O", "8j", 0.0591, 0.122, 0.7166], ["O", "8j", 0.1541, 0.163, 0.1961], ["O", "8j", 0.1761, 0.1241, 0.4886], ["O", "8j", 0.1886, 0.3358, 0.228]], "relaxed_in": "r²SCAN", "starting_structure": "a measured one from the Crystallography Open Database"}, "ground_state": {"method": "r²SCAN", "program": "our DFT code", "energy_above_hull_meV_per_atom": 21, "magnetic_order": "none"}, "notes_on_the_results": {"notes": ["There are imaginary modes at 6 of the 6 wavevectors that were calculated. The lowest calculated mode is 32i cm⁻¹ at q = (1/2, 1/2, 1/2). It has 100% of its kinetic energy on O. O moves furthest. So the crystal would distort at 0 K, unless zero-point motion prevents it. Heat can make such a structure stable, which harmonic phonons can't show.", "The sums over the modes don't count as values, since they need every mode to be real. With every imaginary mode, which is 1.0% of all, taken as a real one of the same size, the sums over the zone give a mean frequency of 563 cm⁻¹, a zero-point energy of 104.8 meV per atom, and at 298 K an entropy of 15.2 and a heat capacity of 14.8 J/(K·mol of atoms). The lowest gap in the spectrum runs from 839 to 1075 cm⁻¹.", "The remaining notes are on the crystal's structure and ground state.", "The crystal lies 21 meV per atom above another structure of this formula, a measured one (COD 9005017) in space group P3_221."]}, "run_times": {"this_property": ["Our DFT code, r²SCAN single point, 258 runs: from 8 s (36 atoms, 24 k-points) to 2.1 min (72 atoms, 12 k-points) on 16 vCPUs, summing to 2.4 h.", "Our DFT code, r²SCAN DFPT permittivity and Born charges with their ground state (36 atoms, 18 k-points, further k-points of its own for the field's response): 29 s on 16 vCPUs (AMD EPYC).", "phonopy, phonon spectrum and thermal properties from given force constants (36 atoms): 30 s on 4 vCPUs (Intel Xeon).", "phonopy, phonon density of states from given force constants (36 atoms): 3 s on 4 vCPUs (Intel Xeon).", "phonopy, phonon dispersion from given force constants (36 atoms): 2 s on 4 vCPUs (Intel Xeon).", "Together these used 39 vCPU-hours."]}}